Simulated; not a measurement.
{"formula": "ThRu3C", "space_group": "Pm-3m", "property": "orbital make-up of the electronic states", "method": {"name": "r²SCAN, with Löwdin's projections of the states", "program": "our DFT code", "known_error": "In our tests on 61 crystals, our DFT code and VASP agreed within 0.05 eV on a centre and 1 point on a share nine times in ten, but another choice of orbitals often changes a share by 10 to 60% of itself, and typically moves a centre by 0.1 eV, or by 0.3 for an early metal's d and 0.7 for a metal's p."}, "notes": ["Our DFT code projects the states on free atoms' orbitals, made orthogonal by Löwdin's method, and our own script averages over energy, so counts and shares are approximate.", "A shell's centre is the mean energy of the middle 80% of its filled states, over all its element's atoms, and its marks are the means around their 10% and 90% points. Its count includes its share of the bonds, so a formally empty shell has one too.", "Energies are from the Fermi level, and states are counted down to −12 eV, or −17 for Th 6d and C 2p. A shell may have gaps between its marks, so its centre is a mean and needn't be a level. Weight in a distant band can pull a mark far out, and the centre too.", "Densities of states are of both spins, and are converged to about 5%, except beside narrow peaks and in dips. Those at the Fermi level are averaged over about 0.1 eV, so beside a steep edge they take in its tail.", "The rest of the states lies in shells that aren't named, such as most elements' outer s, or in no orbital, as between the atoms. Most metals' empty p shells aren't projected on, so their neighbours' counts and shares take in part of that weight.", "The d shell of Th is wide enough to take in part of the neighbours' states, so its weight in the filled states and at the Fermi level can be too high.", "The f shell of Th is empty in the free atom, so its count is mixed in from other states, and its weight in the filled states and at the Fermi level depends much on the projection.", "These states are calculated without spin–orbit coupling, which would split Th 5f and Th 6d."], "structure": {"cell": {"a": 4.21}, "sites": [["Th", "1a", 0, 0, 0], ["Ru", "3c", 0, 0.5, 0.5], ["C", "1b", 0.5, 0.5, 0.5]], "relaxed_in": "r²SCAN", "starting_structure": "a calculated one from the Materials Project"}, "values": {"filled_shells": {"Th 6d": {"electrons_per_atom": 2.6, "centre_eV": -3.12, "lower_mark_eV": -5.3, "upper_mark_eV": -1.3}, "Th 5f": {"electrons_per_atom": 0.7, "centre_eV": -2.1, "lower_mark_eV": -4.2, "upper_mark_eV": -1.1}, "Ru 4d": {"electrons_per_atom": 7.0, "centre_eV": -2.64, "lower_mark_eV": -5.4, "upper_mark_eV": -1.0}, "C 2p": {"electrons_per_atom": 3.1, "centre_eV": -5.57, "lower_mark_eV": -7.1, "upper_mark_eV": -2.8}}, "states_at_the_fermi_level_per_eV_per_atom": 0.38, "mean_states_per_eV_per_atom_in_ranges_from_the_fermi_level": {"−1.5 to 0 eV": 0.81, "−0.3 to 0 eV": 0.36, "0 to 0.3 eV": 0.48, "0 to 1.5 eV": 0.53}, "shares_at_the_fermi_level_percent": {"Ru 4d": 88, "Th 6d": 3, "C 2p": 1, "Th 5f": 1, "the rest": 6}, "states_at_the_fermi_level_per_eV_per_atom_of_its_element": {"Th 6d": 0.062, "Th 5f": 0.026, "Ru 4d": 0.55, "C 2p": 0.026}}, "ground_state": {"method": "r²SCAN", "program": "our DFT code", "energy_above_hull_meV_per_atom": 0, "magnetic_order": "none"}, "notes_on_the_results": {"notes": ["Within 1.5 eV of the Fermi level the density of states, per eV and atom and averaged over about 0.1 eV, is highest (2.15) at the lower end of that range. Within 1.5 eV of the Fermi level it is lowest (0.13) at +0.85 eV."]}, "run_times": {"this_property": ["Our DFT code, r²SCAN single point with density of states (5 atoms, 9×9×9 k-mesh, 16×16×16 k-mesh for the density of states): 10 s on 4 vCPUs (AMD EPYC)."]}}